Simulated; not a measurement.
{"subject": "Diffusion of one Ru adatom on Ti(0001) under 3% of biaxial compression", "series": ["Adatoms on Ti(0001) under 3% of biaxial compression, in which the adatom changes", "Ru adatoms on Ti(0001), under strain, in which the biaxial strain changes"], "substrate": "The cell has Ti₆₄ and one adatom, in 11.26 × 11.26 Å at 60°, and is 22.2 Å high. It was cut from the hcp crystal (a = 2.901 Å in PBEsol, and r²SCAN+rVV10's c/a of 1.580), with close-packed rows along x, and its lowest 32 atoms are held. In PBEsol the slab's moments of over 0.3 μB are all parallel. The clean slab was relaxed in each semilocal method, also from one random shake, after which it distorted by up to 0.34 Å in PBEsol (which lowers the cell by 0.03 eV). Each method keeps its own lowest structure, and the others' began from r²SCAN+rVV10's. No other reconstruction was tried, whatever the real face does.", "method": {"PBEsol": "Plane-wave PAW in the DFT code, with a cutoff of 420 eV (the middle of a smooth one), 3 × 3 k-points centred on Γ, Gaussian smearing of 0.15 eV extrapolated to zero, and a dipole correction. Spin is collinear, with a free moment. Each site and saddle is converged to 0.03 eV/Å on DFT's own forces, and each saddle's DFT curvature along its path is negative or nearly zero, unless a doubt says otherwise. Forces had an SCF tolerance of 1e-6 eV an atom, which is looser than the default. Each energy had the default, and the program's search for lower electronic states. In a magnetic slab that search keeps the order of the slab's moments.", "r²SCAN+rVV10": "Converged in the same way at its own lattice constant (+0.9%), with a cutoff of 450 eV. Its points began at PBEsol's, and it had no search of its own for other sites or paths.", "RPBE": "Converged in the same way at its own lattice constant (+2.3%), with a cutoff of 420 eV. Its points began at PBEsol's, and it had no search of its own for other sites or paths.", "search": "The learned potential PET-MAD-S v1.6.0, corrected to this case's 137 PBEsol points, proposed the structures. From 25 unlike places it found 6 sites and traced 15 paths between sites, and 6 exchanges with one surface atom, of which DFT followed the lowest if it came within about 0.6 eV of the hops. Every energy here is DFT's, but which sites a saddle joins, and the stability of each point in other directions, rest on that corrected potential. An exchange that DFT didn't follow can still end far below the adatom's lowest site.", "left_out": "The energies have no zero-point or thermal part, and no spin–orbit coupling. The cell is neutral, and the surface has no defects but those named."}, "known_errors": ["No measurement on a strained, capped, alloyed or partly covered metal was compared. Against 87 measured barriers on flat faces, mostly of metals, r²SCAN+rVV10's median error is 26% (0.08 eV), more often too high than too low, which misses our mark of 20%. Between cases that share an adatom or a substrate and differ by over 0.1 eV, it has the right order in 169 of 186 pairs, with a mean error of 47% of the mean difference. The measurements have errors too, and those of different laboratories sometimes differ severalfold. On the 67 that all three have, the median errors are 25% in r²SCAN+rVV10, 26% in PBEsol and 19% in RPBE.", "Against 26 measured adsorption energies of metal atoms, nearly all on metals, r²SCAN+rVV10's median error is 26% (0.53 eV; always guessing the measured median gives 15%), and it binds too strongly in 21. That misses our mark of 10%.", "A harder search from other starts, begun on another potential, was made for 24 random cases of this sort. It changed none of 31 barriers by over 0.03 eV, and 2 more had a value in only one of the searches. Rearranged structures are only met by chance, and it met one over 0.1 eV below the usual search's lowest in 1 of those cases. In one its lowest site was 1.6 eV (20%) higher.", "In 15 random cases on flat metals, two more layers with a finer k-mesh and more vacuum changed barriers by a mean of 0.01 eV (2% of their mean size) and at most 0.03 eV, and adsorption energies by a mean of 0.04 eV (1% or less of their mean size) and at most 0.14 eV. In 1 case the larger cell gave no barrier. In one more the two cells' lowest sites were unlike structures, 2.8 eV apart.", "In 11 random cases on flat metals, a wider cell changed barriers by a mean of 0.01 eV (3% of their mean size) and at most 0.07 eV, and adsorption energies by a mean of 0.04 eV (1% of their mean size) and at most 0.11 eV. In one more the two cells' lowest sites were unlike structures, 1.1 eV apart."], "meanings": "An adsorption energy is from the clean slab and the free atom, and is negative where the atom binds. A barrier for hopping is the highest saddle on the lowest route that was found from the adatom's lowest site to a copy of it, less that site's energy. A structure counts as rearranged, and not as a site, if an atom of the slab has left its place, or if the adatom lies over 2 Å below where it would touch the slab from above (by covalent radii).", "doubts": ["Some of these results are doubtful; see the notes after them."], "energies_eV": {"barrier for hopping, in the easiest direction": {"PBEsol": 0.357, "r²SCAN+rVV10": 0.242, "RPBE": 0.273}, "adsorption energy": {"PBEsol": -8.097, "r²SCAN+rVV10": -6.661, "RPBE": -6.416}}, "agreement_between_methods": ["The barrier for hopping spans 0.115 eV among these 3 methods, or 40% of their mean size.", "The adsorption energy spans 1.681 eV among these 3 methods, or 24% of their mean size.", "They agree on the sign of each energy that more than one of them gives."], "rates_per_second": {"about": "At 25, 100, 250 and 400 °C, for crossing one copy of that saddle from the site that its barrier counts from, by transition-state theory with no tunnelling or recrossing. Every method takes PBEsol's prefactors, which treat the adatom alone, on a held slab, as a quantum harmonic oscillator. The prefactors haven't been checked against measurements, and an error of 0.1 eV in a barrier changes a rate 49-fold at 25 °C and 5.6-fold at 400 °C.", "hopping, in the easiest direction": {"prefactor": "2.4e12, 2.4e12, 2.4e12, 2.3e12 (from vibrations of 2.6, 2.7 and 6.7 THz at the site, and 3.0 and 6.5 THz across the saddle)", "PBEsol": "2.2e6, 3.6e7, 8.6e8, 5.0e9", "r²SCAN+rVV10": "1.9e8, 1.3e9, 1.1e10, 3.6e10", "RPBE": "5.7e7, 4.8e8, 5.5e9, 2.1e10", "fastest_over_slowest": "88, 36, 13, 7.3"}}, "routes_in_PBEsol": {"barrier for hopping, in the easiest direction": "Routes of this height span the whole plane. On the corrected potential one of them has 6 moves, of 2.8, 2.8, 2.8, 2.8, 2.8 and 2.8 Å, and advances by (5.6, -9.8) Å."}, "sites_and_saddles_in_PBEsol": {"lowest site": {"place": "an fcc hollow (above no atom of the second layer)", "nearest_neighbours_A": "1 Ti at 2.32, 2 Ti at 2.33", "height_over_the_clean_slab's_outermost_atom_A": 1.18, "most_displaced_atom_of_the_slab": "Ti, by 0.48 Å", "adatom's_Hirshfeld_moment_muB_along_the_top_layer's": 0.0, "change_in_the_work_function_eV": -0.03, "atoms_around_the_adatom_A": "Ru 0.00 0.00 0.00; Ti 1.41 0.81 -1.67; Ti -1.43 0.80 -1.66; Ti -0.01 -1.64 -1.65; Ti -0.01 3.11 -1.30; Ti 2.69 -1.57 -1.30; Ti -2.72 -1.58 -1.31; Ti -0.01 1.65 -3.82; Ti 1.43 -0.85 -3.82; Ti -1.45 -0.84 -3.82"}, "saddle of the hop": {"energy_over_the_lowest_site_eV": 0.357, "place": "0.5 Å from an hcp hollow (above an atom of the second layer)", "nearest_neighbours_A": "1 Ti at 2.23, 1 Ti at 2.42, 1 Ti at 2.43", "height_over_the_clean_slab's_outermost_atom_A": 1.24, "most_displaced_atom_of_the_slab": "Ti, by 0.40 Å", "adatom's_Hirshfeld_moment_muB_along_the_top_layer's": 0.0, "change_in_the_work_function_eV": 0.02, "adatom's_rough_share_of_the_motion_along_the_path": 0.76, "atoms_around_the_adatom_A": "Ru 0.00 0.00 0.00; Ti -0.96 -0.55 -1.93; Ti 1.86 -0.48 -1.48; Ti 0.50 1.85 -1.49; Ti 0.43 -2.89 -1.30; Ti -2.29 1.82 -1.29; Ti 0.61 0.35 -3.92; Ti -3.80 -0.52 -1.53; Ti -2.37 -3.02 -1.53; Ti 3.35 1.94 -1.60"}, "other site 1": {"energy_over_the_lowest_site_eV": 0.0, "place": "an fcc hollow (above no atom of the second layer)", "nearest_neighbours_A": "3 Ti at 2.33", "height_over_the_clean_slab's_outermost_atom_A": 1.18, "most_displaced_atom_of_the_slab": "Ti, by 0.24 Å", "adatom's_Hirshfeld_moment_muB_along_the_top_layer's": 0.0, "change_in_the_work_function_eV": -0.03, "atoms_around_the_adatom_A": "Ru 0.00 0.00 0.00; Ti -1.41 0.82 -1.66; Ti 0.00 -1.63 -1.66; Ti 1.42 0.82 -1.66; Ti -2.70 -1.56 -1.30; Ti 0.01 3.12 -1.30; Ti 2.70 -1.56 -1.30; Ti -1.44 -0.83 -3.82; Ti 0.00 1.66 -3.82; Ti 1.44 -0.83 -3.82"}, "other site 2": {"energy_over_the_lowest_site_eV": 0.0, "place": "an fcc hollow (above no atom of the second layer)", "nearest_neighbours_A": "3 Ti at 2.33", "height_over_the_clean_slab's_outermost_atom_A": 1.18, "most_displaced_atom_of_the_slab": "Ti, by 0.54 Å", "adatom's_Hirshfeld_moment_muB_along_the_top_layer's": 0.0, "change_in_the_work_function_eV": -0.03, "atoms_around_the_adatom_A": "Ru 0.00 0.00 0.00; Ti -1.41 0.81 -1.66; Ti 0.01 -1.64 -1.66; Ti 1.42 0.81 -1.66; Ti 0.00 3.12 -1.30; Ti -2.70 -1.56 -1.30; Ti 2.71 -1.56 -1.30; Ti 0.01 1.66 -3.82; Ti -1.43 -0.84 -3.82; Ti 1.45 -0.83 -3.82"}, "other site 3": {"energy_over_the_lowest_site_eV": 0.001, "place": "an fcc hollow (above no atom of the second layer)", "nearest_neighbours_A": "3 Ti at 2.33", "height_over_the_clean_slab's_outermost_atom_A": 1.18, "most_displaced_atom_of_the_slab": "Ti, by 0.48 Å", "adatom's_Hirshfeld_moment_muB_along_the_top_layer's": 0.0, "change_in_the_work_function_eV": -0.03, "atoms_around_the_adatom_A": "Ru 0.00 0.00 0.00; Ti -1.41 0.82 -1.66; Ti 1.42 0.82 -1.66; Ti 0.00 -1.63 -1.66; Ti -2.70 -1.56 -1.30; Ti 0.00 3.13 -1.30; Ti 2.71 -1.56 -1.30; Ti 1.44 -0.83 -3.82; Ti -1.44 -0.83 -3.82; Ti 0.00 1.67 -3.82"}}, "clean_surface": {"work_function_eV": {"PBEsol": 4.47, "r²SCAN+rVV10": 4.09, "RPBE": 4.13}, "top_layer's_d_band_centre_from_the_Fermi_level_eV": {"PBEsol": {"Ti": 1.12}}, "largest_Hirshfeld_moment_of_an_atom_muB": {"PBEsol": 0.34, "r²SCAN+rVV10": 1.49, "RPBE": 1.03}}, "free_atom": {"moment_muB": {"PBEsol": 4.0, "r²SCAN+rVV10": 4.0, "RPBE": 4.0}}, "notes_on_the_results": {"doubts": ["At the saddle of the hop an atom far from the adatom has moved by 0.4 Å, so its energy probably depends on the cell's size.", "At the other site 2 an atom far from the adatom has moved by 0.5 Å, so its energy probably depends on the cell's size.", "At the other site 3 an atom far from the adatom has moved by 0.4 Å, so its energy probably depends on the cell's size.", "For the clean slab, the program warned in PBEsol that it couldn't confirm the electronic state as the lowest.", "The clean slab takes another structure in PBEsol than in r²SCAN+rVV10, so their values are for unlike surfaces."]}, "run_times": ["r²SCAN+rVV10 relaxation of a bulk metal in the DFT code (2 atoms): 12 s on 8 vCPUs (AMD EPYC).", "r²SCAN+rVV10 relaxation of a clean slab (64 atoms): 1,683 s on 16 vCPUs (AMD EPYC).", "PBEsol relaxation of a bulk metal in the DFT code (2 atoms): 9 s on 8 vCPUs (AMD EPYC).", "PBEsol relaxation of a clean slab, 2 runs (64 atoms): 147 to 1,317 s each on 16 vCPUs (Intel Xeon).", "search for sites and paths on the learned potential PET-MAD-S v1.6.0 (65 atoms): 987 s on 8 vCPUs (Intel Xeon).", "PBEsol single points that steer the search in the DFT code, 33 runs (65 atoms): 653 to 1,959 s each on 16 vCPUs (AMD EPYC, AMD EPYC 9755, Intel Xeon, Intel Xeon 6975P-C, Intel Xeon Platinum 8488C).", "search for sites and paths on the learned potential PET-MAD-S v1.6.0, corrected to the DFT points so far, 3 runs (65 atoms): 467 to 1,147 s each on 16 vCPUs (AMD EPYC, Intel Xeon).", "PBEsol points that settle a minimum, and its search for lower states, in the DFT code, 6 runs (65 atoms): 901 to 3,531 s each on 16 vCPUs (AMD EPYC, Intel Xeon).", "PBEsol points that settle a saddle, and its search for lower states, in the DFT code, 12 runs (65 atoms): 1,178 to 3,046 s each on 16 vCPUs (AMD EPYC, AMD EPYC 9755, Intel Xeon, Intel Xeon 6975P-C, Intel Xeon Platinum 8488C).", "search for sites and paths on the learned potential PET-MAD-S v1.6.0, corrected to the DFT points so far, 4 runs (65 atoms): 218 to 318 s each on 8 vCPUs (AMD EPYC, Intel Xeon).", "PBEsol single point of a clean slab, with the search for lower states, in the DFT code (64 atoms): 694 s on 16 vCPUs (Intel Xeon).", "PBEsol states of a free atom in the DFT code (1 atoms): 14 s on 8 vCPUs (AMD EPYC).", "PBEsol single points for the adatom's vibrations in the DFT code, 2 runs (65 atoms): 252 to 264 s each on 16 vCPUs (AMD EPYC 9755, Intel Xeon).", "r²SCAN+rVV10 single point of a clean slab, with the search for lower states, in the DFT code (64 atoms): 656 s on 16 vCPUs (Intel Xeon 6975P-C).", "r²SCAN+rVV10 states of a free atom in the DFT code (1 atoms): 40 s on 8 vCPUs (AMD EPYC).", "r²SCAN+rVV10 points that settle a minimum, and its search for lower states, in the DFT code, 3 runs (65 atoms): 1,255 to 3,096 s each on 16 vCPUs (AMD EPYC, Intel Xeon).", "r²SCAN+rVV10 points that settle a saddle, and its search for lower states, in the DFT code, 5 runs (65 atoms): 1,449 to 4,581 s each on 16 vCPUs (AMD EPYC, AMD EPYC 9755, Intel Xeon, Intel Xeon 6975P-C).", "RPBE relaxation of a bulk metal in the DFT code (2 atoms): 9 s on 8 vCPUs (AMD EPYC).", "RPBE relaxation of a clean slab, 2 runs (64 atoms): 71 to 881 s each on 16 vCPUs (Intel Xeon, Intel Xeon 6975P-C).", "RPBE single point of a clean slab, with the search for lower states, in the DFT code (64 atoms): 1,056 s on 16 vCPUs (AMD EPYC 9755).", "RPBE states of a free atom in the DFT code (1 atoms): 16 s on 8 vCPUs (AMD EPYC).", "RPBE points that settle a minimum, and its search for lower states, in the DFT code, 3 runs (65 atoms): 1,186 to 2,696 s each on 16 vCPUs (AMD EPYC, Intel Xeon).", "RPBE points that settle a saddle, and its search for lower states, in the DFT code, 5 runs (65 atoms): 1,240 to 3,849 s each on 16 vCPUs (AMD EPYC 9755, Intel Xeon, Intel Xeon 6975P-C)."]}